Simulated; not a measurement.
{"property": "core-level binding energies and their shifts (XPS)", "molecule": "dmbd", "molecule_name": "2,3-dimethyl-1,3-butadiene", "structure_from": "One conformer of a single free molecule, which r²SCAN+rVV10 in our DFT code relaxed from the learned potential OrbMol's. Some such vapours are largely dimers, and some of these compounds may never have been made.", "definition": "A binding energy is the energy that takes one electron out of that atom's core shell, with the other electrons relaxed and the nuclei held, as in the main line of an X-ray photoelectron spectrum (XPS). It counts from the vacuum level. A shift is this line less the other, so that a positive one is a higher binding energy. Its initial-state part is the change in the depth of the shell's Kohn–Sham level without a hole, and its final-state part is the rest, which is negative where the hole is better screened. Satellites, multiplets and vibrations are left out.", "method": "Plane-wave PAW DFT in VASP 6.6.1, in r²SCAN, HSE06, RPBE and PBEsol, all on that one structure, with a cutoff of 450 eV, real-space projectors, Gaussian smearing of 0.05 eV and a cube 16 Å wide, with the Coulomb kernel cut off. The PAW files are C and H. Each energy is the difference of two self-consistent total energies, with and without the hole (ΔSCF). The hole is spherical and has no spin, and the rest of the core is frozen. The runs have no spin. The electron leaves the molecule. With a hole the bands' fillings are held, with few or no empty bands, so VASP's warnings of too few bands and of their order are expected. The energy is minimised until a step gains under 3 meV, or for at most 40 steps (twice, if those still gain over 30), in PBEsol from the ground state's orbitals, and then in each other functional from the last one's. That aims at the state which grows out of the ground state, though where the hole pulls an empty level down, electrons can drift into it. Charges are Bader's, from critic2, and count the hole's own. They're only a rough guide to a shift, since a hole makes its atom's basin swell, and the border between two atoms of one element moves easily.", "scale": "The calculation gives only differences, so each functional is made to match one measured line of each element, which no shift depends on: C 1s at 290.84 eV in CH4 gas (as given by Wang and Chong, 2025).", "known_errors": "Our lab check was on free molecules. r²SCAN missed 90 measured shifts between two gases or two atoms of one by 0.14 eV on average, or 7% of their mean size (HSE06 by 0.16 eV, RPBE by 0.21 eV and PBEsol by 0.17 eV), and by 0.8 at most, and had the right sign in 86 of the 86 of 0.2 eV or more. That met our own marks. On the molecules by which we chose the PAW files, r²SCAN's shifts differed on average from those of all-electron PySCF, whose whole core relaxes, by 0.05 eV for C (1%; 10 molecules; 0.03 eV in the final-state part alone). A line also depends on its structure: bonds 0.02 Å shorter moved one molecule's Hf 4f by 0.22 eV.", "second_code": "PySCF repeated the shifts on the same structures, also with a spherical hole that has no spin, but always in the line's own shell, and with the whole core relaxed. Its r²SCAN has all electrons, scalar relativity (X2C), and Dyall's triple-zeta basis, with its core functions on the hole's atom. That missed 84 of our check's measured shifts by 0.14 eV on average, or 7%, where VASP's r²SCAN missed them by 0.13. Its CCSD(T) correlates the valence of a Hartree–Fock state, in which our own script holds the hole as a fixed potential. It has no relativity, and def2-TZVP, which is uncontracted on the hole's atom. That missed 59 of our check's measured shifts by 0.07 eV on average, or 3%, where VASP's r²SCAN missed them by 0.10.", "lines": [{"line": "C 1s", "atom": "C1", "which_is": "C bonded to 2 H and C", "atoms_like_it_with_itself": 2, "bond_lengths_ang": {"H": [1.08, 1.08], "C": [1.34]}, "binding_energy_eV": {"r²SCAN": 289.65, "HSE06": 289.69, "RPBE": 289.6, "PBEsol": 289.74}, "shifts": [{"from": "free CH4's C bonded to 4 H", "eV": {"r²SCAN": -1.2, "HSE06": -1.15, "RPBE": -1.24, "PBEsol": -1.1}, "initial-state_part_in_r²SCAN_eV": 0.32, "final-state_part_in_r²SCAN_eV": -1.52}], "that_shift_in_PySCF": {"eV": {"r²SCAN": -1.2, "CCSD(T)": -1.01}}, "in_r²SCAN": {"bader_charge_without_and_with_the_hole_e": [-0.12, -1.23]}}, {"line": "C 1s", "atom": "C2", "which_is": "C bonded to 3 C", "atoms_like_it_with_itself": 2, "bond_lengths_ang": {"C": [1.34, 1.47, 1.5]}, "binding_energy_eV": {"r²SCAN": 290.65, "HSE06": 290.72, "RPBE": 290.55, "PBEsol": 290.76}, "shifts": [{"from": "free CH4's C bonded to 4 H", "eV": {"r²SCAN": -0.19, "HSE06": -0.12, "RPBE": -0.29, "PBEsol": -0.08}, "initial-state_part_in_r²SCAN_eV": 0.99, "final-state_part_in_r²SCAN_eV": -1.18}], "that_shift_in_PySCF": {"eV": {"r²SCAN": -0.2, "CCSD(T)": -0.18}}, "in_r²SCAN": {"bader_charge_without_and_with_the_hole_e": [0.0, -1.2]}}, {"line": "C 1s", "atom": "C3", "which_is": "C bonded to 3 H and C", "atoms_like_it_with_itself": 2, "bond_lengths_ang": {"H": [1.09, 1.09, 1.09], "C": [1.5]}, "binding_energy_eV": {"r²SCAN": 290.62, "HSE06": 290.63, "RPBE": 290.56, "PBEsol": 290.63}, "shifts": [{"from": "free CH4's C bonded to 4 H", "eV": {"r²SCAN": -0.22, "HSE06": -0.21, "RPBE": -0.28, "PBEsol": -0.21}, "initial-state_part_in_r²SCAN_eV": 0.4, "final-state_part_in_r²SCAN_eV": -0.62}], "that_shift_in_PySCF": {"eV": {"r²SCAN": -0.23, "CCSD(T)": -0.19}}, "in_r²SCAN": {"bader_charge_without_and_with_the_hole_e": [0.01, -1.14]}}], "agreement_of_the_functionals": {"shifts_whose_sign_they_agree_on": 2, "shifts_whose_sign_they_disagree_on": 0, "other_shifts_within_0.1_eV_of_zero_in_one_or_more": 1, "their_mean_span": "0.15 eV, or 27% of the shifts' mean size"}, "structure": {"about": "In Å. The atoms with lines are numbered.", "atoms": ["C1 0.00 0.00 0.00", "C2 0.77 -0.70 0.85", "C3 0.16 -1.33 2.07", "C 2.98 -1.55 1.47", "C 2.21 -0.86 0.62", "C 2.82 -0.22 -0.60", "H 2.58 -2.02 2.36", "H 4.04 -1.66 1.30", "H 3.89 -0.42 -0.64", "H 2.67 0.86 -0.59", "H 2.36 -0.60 -1.51", "H 0.40 0.47 -0.89", "H -1.06 0.11 0.18", "H 0.62 -0.95 2.98", "H -0.91 -1.13 2.11", "H 0.31 -2.41 2.07"]}, "run_times": ["a molecule's ground state and core hole in PySCF, in r²SCAN, 3 runs (16 atoms): 136 to 161 s each on 16 vCPUs (AMD EPYC, Intel Xeon).", "a molecule's ground state and core hole in PySCF, in CCSD(T), 3 runs (16 atoms): 1,135 to 1,439 s each on 16 vCPUs (AMD EPYC, Intel Xeon)."]}